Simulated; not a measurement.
{"material": "amorphous SiO₂/largely crystalline HfO₂ with an oxide layer of 75% Ge and 25% Al", "family": "dipole layers between amorphous silica and largely crystalline hafnia", "design": {"dopant": "Ge", "codopant": "Al", "share": 25}, "added_cations_1e14_per_cm2": {"Al": 1.81, "Ge": 5.44}, "method": "Learned potentials made this structure. NEP89 quenched the two films, and PET-MAD relaxed them, and then, with every mass set to 25 u, melted the middle of the stack at 5000 K, held it at 3200 K for 4.5 ps, cooled it to 1400 K in 9 ps and then to 100 K, and relaxed it. r²SCAN at 500 eV (PAW, Γ point, dipole correction) then relaxed it for up to 12 steps, towards 0.12 eV/Å. Atoms tagged 0 stayed where the potentials put them, and those tagged 2 moved as one body. The undoped stacks' and crystalline oxides' values were calculated beforehand in the DFT code, with the same PAW files. A threshold shift is the vacuum step of a blank, which is the same stack with a layer of HfO₂, less this stack's.", "check_against_measurements": "This method missed its check: for six elements, differences between mean shifts were 0.32 V off, where 0.25 was allowed and predicting no change gives 0.44. That supports a large change's direction, and not its size. The other quantities are unchecked. Measured with Al alone, in other stacks: +40 mV for each 10¹⁴/cm² (Suarez-Segovia et al., IEEE Electron Device Letters), and +0.12 V for 0.56 nm of its oxide (Zheng et al., IEEE Transactions on Electron Devices, 2022). No measured shift was compared for Ge.", "limits": "There is no silicon channel, gate metal or fixed charge, and the layer was put at the interface by hand. The potentials have no explicit long-range electrostatics. PET-MAD's energies favour large dipoles more than r²SCAN's do, so it probably exaggerates differences between layers. The slab's free faces can set its gap. The melt's height is fixed by an assumed volume for each oxide, which the added thickness mostly repeats.", "note": "This is one small glass. Its step scatters from glass to glass by 0.6 to 1.2 V, depending on the layer, so only the mean of many is a prediction. A state's shares are as the DFT code divides it among the atoms, and another division would give other shares.", "zero_of_the_shifts": "The blank only adds HfO₂ to HfO₂, which should shift nothing, yet its vacuum step lies 0.26 ± 0.05 V from that of the stack with no layer, for an unknown cause. So the zero of these shifts is unsure by about that much, and those from the blank were mostly more negative than the measured ones.", "threshold_shift_of_all_cells_V": {"mean": 0.017, "standard_error": 0.077, "cells": 126, "mean_from_the_stack_with_no_layer": 0.277}, "r2SCAN": {"vacuum_step_hafnia_less_silica_eV": -1.198, "slab_gap_eV": 4.133, "highest_filled_state_shares": {"Si": 0.0, "O": 0.94, "Hf": 0.05, "Ge": 0.0, "Al": 0.0}, "lowest_empty_state_shares": {"Si": 0.02, "O": 0.57, "Hf": 0.17, "Ge": 0.22, "Al": 0.01}, "threshold_shift_V": -0.719, "largest_force_left_eV_per_angstrom": 0.116, "dopants": {"Al": {"effective_coordination_number": 4.63, "oxygen_bond_angstrom": 1.822, "share_of_its_oxygens_on_Si": 0.0, "share_of_its_oxygens_on_Hf": 0.9}, "Ge": {"effective_coordination_number": 3.95, "oxygen_bond_angstrom": 1.753, "share_of_its_oxygens_on_Si": 0.16, "share_of_its_oxygens_on_Hf": 0.53}}, "Si_O_Si_bridges": 46, "oxygens_on_one_Si": 4, "O_O_bonds": 0}, "structure_from_the_learned_potentials": {"cell_angstrom": [10.5, 10.5, 29.0], "elements": "Si Si O O Si O Si O O O O O Si O O O Si O O O O Si O O Si O O O O O Si O O O O O O Si O O Si O O O Si O O O O O O Si O Si O O O Si O Si Si O Si Si Si Si Si O Si O Si O O O O Hf O Hf O O Hf O O Hf Hf Hf O Hf Hf O Hf O O O O O O O O Hf Hf O O O Hf Hf O Hf O O O O O Hf O O Hf Hf O O O Hf O O O O O Hf O O O Hf Hf O O O O Hf Hf Hf O O O O O Ge O Ge Ge O O O O O O O O O O O Ge Ge O O Ge Al Al", "tags": "11101100101010010100111100111001100011101110011100100000011110100000011022212222111112112111122221212221221222112112221111211121112221221121212111111111111111111111111", "positions_angstrom": [[0.484, 8.085, 10.766], [10.333, 5.155, 11.147], [9.629, 7.862, 9.892], [8.092, 8.083, 7.806], [0.257, 3.008, 9.089], [7.506, 10.372, 15.497], [3.524, 4.917, 7.832], [3.116, 3.634, 6.887], [1.833, 8.75, 10.056], [4.098, 6.416, 5.34], [3.95, 3.094, 11.298], [0.769, 2.7, 5.911], [0.239, 10.158, 13.085], [2.774, 8.664, 6.31], [2.64, 6.227, 7.473], [7.559, 1.361, 9.844], [5.498, 5.743, 5.972], [0.328, 4.53, 9.705], [1.29, 6.825, 5.384], [4.812, 10.078, 5.904], [4.364, 8.415, 10.613], [4.502, 4.46, 10.613], [0.661, 6.555, 11.392], [3.488, 0.405, 10.752], [6.309, 0.128, 6.098], [5.06, 5.32, 7.478], [5.105, 7.377, 13.154], [4.198, 5.814, 11.42], [3.498, 4.552, 9.36], [6.863, 2.955, 7.541], [2.055, 2.389, 6.867], [5.105, 1.949, 9.24], [0.655, 8.13, 16.235], [10.346, 6.828, 7.725], [1.585, 2.335, 8.425], [8.13, 5.674, 8.819], [0.192, 1.243, 12.735], [7.358, 1.412, 11.471], [5.775, 1.46, 11.727], [6.619, 6.899, 5.916], [10.052, 2.444, 11.853], [10.397, 2.043, 10.322], [6.535, 6.902, 10.852], [3.594, 10.123, 8.339], [2.75, 7.057, 6.079], [1.654, 4.448, 16.454], [6.157, 4.425, 10.331], [7.703, 0.266, 12.616], [6.418, 1.572, 5.339], [9.166, 7.465, 5.484], [8.423, 2.557, 11.92], [3.431, 10.082, 6.732], [10.021, 4.987, 5.974], [7.791, 7.989, 6.199], [2.642, 0.963, 6.369], [6.151, 4.342, 5.365], [6.517, 0.387, 7.683], [5.047, 7.201, 11.528], [10.487, 9.2, 11.827], [3.315, 9.499, 9.897], [4.511, 1.673, 10.735], [9.66, 3.036, 7.894], [7.35, 5.571, 10.316], [9.029, 7.041, 8.645], [10.364, 6.546, 6.114], [6.956, 3.012, 5.908], [6.589, 1.735, 8.568], [8.534, 3.008, 5.512], [9.867, 3.431, 6.319], [0.129, 3.93, 12.203], [8.154, 0.485, 14.154], [7.341, 9.453, 5.645], [6.166, 7.44, 23.655], [8.558, 9.189, 21.648], [3.359, 0.439, 23.603], [8.466, 5.706, 19.514], [5.837, 2.19, 21.844], [9.975, 0.436, 22.133], [6.166, 0.44, 23.655], [3.309, 9.19, 21.646], [9.154, 9.248, 16.271], [0.005, 0.36, 16.534], [2.146, 3.822, 19.446], [3.418, 2.15, 19.439], [0.638, 4.296, 18.194], [7.31, 9.189, 23.233], [4.237, 7.497, 19.902], [7.798, 1.853, 19.651], [4.724, 7.44, 22.129], [6.551, 3.371, 16.201], [3.471, 9.426, 19.539], [3.159, 9.661, 15.873], [7.048, 0.028, 19.654], [5.837, 5.689, 21.843], [3.308, 2.19, 21.646], [0.917, 0.436, 23.659], [3.308, 5.693, 21.646], [5.922, 1.986, 18.585], [8.607, 3.94, 23.607], [5.859, 3.968, 17.978], [2.062, 5.686, 23.233], [6.166, 3.94, 23.657], [0.587, 9.188, 21.845], [4.957, 9.321, 18.085], [7.311, 5.689, 23.234], [2.062, 2.187, 23.233], [9.43, 3.52, 16.602], [7.311, 2.188, 23.234], [0.916, 3.937, 23.661], [3.357, 3.939, 23.602], [0.409, 2.229, 18.253], [4.735, 5.726, 18.116], [8.558, 2.19, 21.649], [5.783, 7.476, 17.929], [5.139, 0.896, 16.077], [3.358, 7.44, 23.605], [9.974, 7.437, 22.134], [4.725, 3.94, 22.129], [7.468, 8.924, 17.562], [9.891, 4.3, 19.877], [3.978, 3.282, 17.42], [3.322, 5.565, 19.552], [0.586, 5.687, 21.847], [7.348, 3.926, 19.422], [9.876, 8.974, 18.186], [9.729, 7.341, 20.029], [0.586, 2.188, 21.848], [6.363, 0.267, 17.44], [4.591, 3.902, 19.995], [1.786, 8.857, 18.632], [0.918, 7.437, 23.658], [2.063, 9.186, 23.232], [9.974, 3.937, 22.134], [2.024, 0.592, 20.063], [8.607, 7.44, 23.608], [8.607, 0.438, 23.606], [7.286, 5.788, 17.509], [8.358, 8.986, 19.575], [4.726, 0.441, 22.13], [0.736, 0.193, 18.652], [5.836, 9.19, 21.843], [9.627, 0.396, 19.965], [8.558, 5.691, 21.648], [8.335, 5.064, 14.832], [2.719, 7.17, 14.626], [3.161, 3.813, 15.916], [7.109, 7.34, 19.6], [8.556, 6.076, 16.272], [8.071, 3.458, 15.446], [4.172, 4.887, 14.904], [8.635, 7.555, 15.449], [1.547, 9.635, 13.816], [2.816, 2.205, 15.197], [1.626, 6.192, 18.647], [8.523, 2.037, 14.521], [5.364, 7.296, 15.962], [9.509, 10.009, 14.185], [4.522, 0.537, 20.11], [8.256, 1.332, 17.714], [8.697, 5.361, 11.23], [1.974, 8.626, 15.19], [3.425, 0.864, 16.171], [2.83, 0.874, 17.843], [9.792, 6.077, 17.645], [4.401, 6.665, 14.669], [0.621, 7.57, 18.087], [9.771, 1.864, 16.979]]}, "structure_after_r2SCAN": {"cell_angstrom": [10.5, 10.5, 29.0], "elements": "Si Si O O Si O Si O O O O O Si O O O Si O O O O Si O O Si O O O O O Si O O O O O O Si O O Si O O O Si O O O O O O Si O Si O O O Si O Si Si O Si Si Si Si Si O Si O Si O O O O Hf O Hf O O Hf O O Hf Hf Hf O Hf Hf O Hf O O O O O O O O Hf Hf O O O Hf Hf O Hf O O O O O Hf O O Hf Hf O O O Hf O O O O O Hf O O O Hf Hf O O O O Hf Hf Hf O O O O O Ge O Ge Ge O O O O O O O O O O O Ge Ge O O Ge Al Al", "tags": "11101100101010010100111100111001100011101110011100100000011110100000011022212222111112112111122221212221221222112112221111211121112221221121212111111111111111111111111", "positions_angstrom": [[0.529, 8.104, 10.727], [10.377, 5.19, 11.129], [9.658, 7.872, 9.875], [8.092, 8.083, 7.806], [0.267, 3.033, 9.071], [7.898, 10.608, 15.472], [3.524, 4.917, 7.832], [3.116, 3.634, 6.887], [1.89, 8.752, 10.03], [4.098, 6.416, 5.34], [4.011, 3.125, 11.32], [0.769, 2.7, 5.911], [0.481, 10.227, 12.967], [2.774, 8.664, 6.31], [2.64, 6.227, 7.473], [7.589, 1.384, 9.822], [5.498, 5.743, 5.972], [0.346, 4.557, 9.678], [1.29, 6.825, 5.384], [4.812, 10.078, 5.904], [4.437, 8.455, 10.545], [4.543, 4.501, 10.632], [0.71, 6.584, 11.359], [3.535, 0.422, 10.764], [6.309, 0.128, 6.098], [5.06, 5.32, 7.478], [5.35, 7.549, 13.041], [4.289, 5.878, 11.428], [3.532, 4.585, 9.375], [6.863, 2.955, 7.541], [2.055, 2.389, 6.867], [5.121, 1.959, 9.254], [1.086, 8.392, 16.212], [10.346, 6.828, 7.725], [1.585, 2.335, 8.425], [8.13, 5.674, 8.819], [0.416, 1.311, 12.613], [7.433, 1.464, 11.451], [5.848, 1.471, 11.727], [6.619, 6.899, 5.916], [10.137, 2.492, 11.82], [10.41, 2.067, 10.288], [6.602, 6.94, 10.744], [3.594, 10.123, 8.339], [2.75, 7.057, 6.079], [2.179, 4.709, 16.314], [6.197, 4.433, 10.357], [7.864, 0.367, 12.612], [6.418, 1.572, 5.339], [9.166, 7.465, 5.484], [8.498, 2.629, 11.857], [3.431, 10.082, 6.732], [10.021, 4.987, 5.974], [7.791, 7.989, 6.199], [2.642, 0.963, 6.369], [6.151, 4.342, 5.365], [6.517, 0.387, 7.683], [5.15, 7.269, 11.454], [10.569, 9.257, 11.763], [3.354, 9.525, 9.89], [4.558, 1.695, 10.763], [9.66, 3.036, 7.894], [7.388, 5.573, 10.31], [9.029, 7.041, 8.645], [10.364, 6.546, 6.114], [6.956, 3.012, 5.908], [6.589, 1.735, 8.568], [8.534, 3.008, 5.512], [9.867, 3.431, 6.319], [0.206, 3.976, 12.183], [8.46, 0.665, 14.084], [7.341, 9.453, 5.645], [6.77, 7.747, 23.487], [9.163, 9.496, 21.48], [3.963, 0.746, 23.435], [9.009, 5.965, 19.356], [6.442, 2.496, 21.676], [10.58, 0.743, 21.966], [6.77, 0.747, 23.488], [3.913, 9.497, 21.478], [9.63, 9.506, 16.191], [0.528, 0.607, 16.349], [2.694, 4.098, 19.283], [3.972, 2.444, 19.267], [1.184, 4.569, 18.039], [7.914, 9.496, 23.065], [4.808, 7.79, 19.715], [8.385, 2.156, 19.494], [5.328, 7.746, 21.961], [7.065, 3.614, 16.063], [3.997, 9.73, 19.378], [3.577, 9.959, 15.566], [7.596, 0.343, 19.539], [6.442, 5.996, 21.675], [3.912, 2.497, 21.478], [1.521, 0.743, 23.491], [3.912, 6.0, 21.479], [6.489, 2.29, 18.441], [9.211, 4.247, 23.44], [6.385, 4.261, 17.826], [2.666, 5.993, 23.066], [6.77, 4.247, 23.489], [1.191, 9.495, 21.678], [5.454, 9.601, 17.915], [7.915, 5.996, 23.066], [2.666, 2.494, 23.066], [9.96, 3.75, 16.357], [7.915, 2.495, 23.066], [1.52, 4.244, 23.494], [3.961, 4.246, 23.434], [0.954, 2.51, 18.051], [5.231, 6.001, 17.941], [9.162, 2.497, 21.481], [6.282, 7.755, 17.81], [5.612, 1.161, 15.954], [3.962, 7.747, 23.437], [10.578, 7.744, 21.966], [5.329, 4.247, 21.962], [7.958, 9.191, 17.484], [10.44, 4.559, 19.738], [4.507, 3.528, 17.285], [3.85, 5.852, 19.397], [1.19, 5.994, 21.679], [7.901, 4.219, 19.257], [10.365, 9.326, 18.093], [10.37, 7.626, 19.804], [1.19, 2.494, 21.681], [6.847, 0.565, 17.329], [5.151, 4.203, 19.823], [2.279, 9.13, 18.561], [1.522, 7.744, 23.49], [2.667, 9.493, 23.065], [10.578, 4.244, 21.967], [2.568, 0.895, 19.912], [9.212, 7.746, 23.44], [9.212, 0.745, 23.438], [7.771, 6.059, 17.361], [8.851, 9.284, 19.449], [5.33, 0.748, 21.963], [1.266, 0.492, 18.507], [6.441, 9.497, 21.675], [10.18, 0.744, 19.829], [9.162, 5.998, 21.481], [8.799, 5.316, 14.674], [3.122, 7.354, 14.693], [3.674, 4.052, 15.786], [7.677, 7.597, 19.486], [9.053, 6.308, 16.124], [8.563, 3.69, 15.266], [4.692, 5.129, 14.806], [9.107, 7.814, 15.36], [1.801, 9.643, 13.628], [3.311, 2.47, 15.046], [2.14, 6.466, 18.534], [8.915, 2.217, 14.364], [5.838, 7.59, 15.838], [9.795, 10.169, 14.101], [5.077, 0.83, 19.934], [8.814, 1.59, 17.562], [8.741, 5.39, 11.221], [2.352, 8.846, 15.102], [3.903, 1.109, 15.998], [3.346, 1.107, 17.688], [10.274, 6.291, 17.517], [4.812, 6.909, 14.623], [1.052, 7.849, 18.146], [10.313, 2.115, 16.784]]}, "run_times": ["melt and quench of 2 cells with the learned potential PET-MAD, 64 runs (167 atoms): 1,915 to 5,042 s each on 4 vCPUs (AMD EPYC, Intel Xeon).", "r²SCAN relaxation, 128 runs (167 atoms): 102 to 1,306 s each on 16 vCPUs (AMD EPYC, Intel Xeon).", "HSE06 single point, 4 runs (167 atoms): 376 to 426 s each on 16 vCPUs (AMD EPYC)."]}